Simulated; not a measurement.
{"formula": "La5In", "space_group": "P-62m", "property": "plasma frequency and Fermi velocity", "method": {"name": "r²SCAN", "program": "The DFT code and BoltzTraP2 26.3.1", "known_error": "In our tests on 28 metals, its plasma frequencies missed the measured ones by 13% in the median and were mostly too high, most of all in the magnets Fe and FeSn, at 1.7 and 2.6 times the measured."}, "notes": ["BoltzTraP2 interpolated the bands from 3703 irreducible k-points. The sums over the Fermi surface are at 300 K, without spin–orbit coupling. The plasma frequency is Drude's, unscreened. All electrons are taken to have one mean free path λ, which isn't calculated. Correlations that make electrons heavier are left out."], "caution": "The crystal's structure or ground state is in some doubt; see the notes after the results.", "structure": {"cell": {"a": 6.33, "c": 5.872}, "sites": [["La", "2c", "1/3", "2/3", 0], ["La", "3g", 0.3029, 0, 0.5], ["In", "1a", 0, 0, 0]], "relaxed_in": "r²SCAN", "starting_structure": "a calculated one from the Alexandria database"}, "values": {"plasma_frequency_eV": 2.55, "rms_fermi_velocity_1e5_m_per_s": 2.35, "resistivity_times_mean_free_path_1e-16_ohm_m2": 20.1, "lowest_plasma_frequency_eV": 2.47, "highest_plasma_frequency_eV": 2.71, "resistivity_times_mean_free_path_along_best_axis_1e-16_ohm_m2": 18.6, "resistivity_times_mean_free_path_along_worst_axis_1e-16_ohm_m2": 21.0}, "ground_state": {"method": "r²SCAN", "program": "dft", "energy_above_hull_meV_per_atom": 54, "magnetic_order": "none"}, "notes_on_the_results": {"notes": ["The plasma frequency is 2.47 eV in the ab plane and 2.71 along c, with a root mean square of 2.55. On their own k-mesh, these sums have 1.54 states per eV and atom at the Fermi level.", "The resistivity times λ is 21.0 × 10⁻¹⁶ Ω m² in the ab plane and 18.6 along c, with a harmonic mean of 20.1.", "The remaining notes are on the crystal's structure and ground state.", "Another structure of this formula, one from Alexandria in space group Cmmm, lies 14 meV per atom below the crystal."]}, "run_times": {"this_property": ["r²SCAN single point with band energies, 2 runs (6 atoms, 7×7×7 k-mesh): 32 s (bands at 50 k-points) and 35 s (bands at 96 k-points) on 4 vCPUs (Intel Xeon).", "r²SCAN single point with band energies, 10 runs (6 atoms, 7×7×7 k-mesh): from 17 s (bands at 243 k-points) to 1.7 min (bands at 1,852 k-points) on 16 vCPUs (Intel Xeon), summing to 7.1 min.", "BoltzTraP2, band interpolation and Boltzmann transport, 5 runs (6 atoms): from 4 s (8 bands, 50 irreducible k-points) to 24 s (7 bands, 1,360 irreducible k-points) on 4 vCPUs (AMD EPYC), summing to 45 s.", "BoltzTraP2, band interpolation and Boltzmann transport (6 atoms, 8 bands, 3,703 irreducible k-points): 1.9 min on 32 vCPUs (AMD EPYC).", "Together these used 3.0 vCPU-hours."]}}